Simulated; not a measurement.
{"formula": "Ag2ZnSiTe4", "space_group": "I-42m", "property": "piezoelectric response", "method": {"name": "r²SCAN+rVV10, from the Berry phases and stresses of strained cells, the Born charges and the vibrations at Γ, at 0 K, with the response to a field in r²SCAN", "program": "dft", "known_error": "In our tests of r²SCAN on three crystals like wurtzite, d₃₃ was 2 to 20% from the measured one, and a soft crystal's coefficients, or those whose electrons' and atoms' parts largely cancel, can be much further off."}, "notes": ["The coefficients are the independent ones of one domain, in Voigt's notation, with x along a and y in the plane of a and b. e is for a held strain, and d for a free crystal. Both change sign in the inverted crystal.", "The remaining notes are on the crystal's structure and ground state.", "The ground state's two gaps alone don't show whether spin–orbit coupling has inverted the bands.", "r²SCAN+rVV10 puts Cu's and Ag's filled d levels too high, so such a compound's gap is typically 0.6 to 1.1 eV too narrow, and can close.", "With spin–orbit coupling a gap in r²SCAN+rVV10 is usually too narrow, unless the bands are inverted, so it needn't be nearer the real one than the gap without."], "caution": "Some of these results are doubtful; see the notes after them.", "structure": {"cell": {"a": 6.047, "c": 12.875}, "sites": [["Ag", "4d", 0, 0.5, 0.25], ["Zn", "2a", 0, 0, 0], ["Si", "2b", 0, 0, 0.5], ["Te", "8i", 0.2402, 0.2402, 0.3837]], "relaxed_in": "r²SCAN+rVV10", "starting_structure": "a guess, made by putting other elements into a structure that a learned potential had relaxed, and scaling its cell"}, "values": {"largest_longitudinal_e_C_per_m2": 0.03, "largest_longitudinal_d_pC_per_N": 0.8, "largest_shear_d_pC_per_N": 1.8, "size_of_hydrostatic_d_pC_per_N": 0.0, "largest_longitudinal_g_mV_m_per_N": 7.3, "largest_thickness_coupling_k2_percent": 0.0, "largest_shear_thickness_coupling_k2_percent": 0.0, "largest_clamped_film_e31f_C_per_m2": 0.04, "largest_harvesting_figure_GPa": 0.02, "e_C_per_m2": {"e14": -0.02, "e36": -0.04}, "d_pC_per_N": {"d14": -1.1, "d36": -1.8}, "elastic_constants_GPa": {"C11": 61.8, "C12": 43.2, "C13": 43.7, "C33": 69.2, "C44": 20.0, "C66": 23.5}}, "ground_state": {"method": "r²SCAN+rVV10", "program": "dft", "energy_above_hull_meV_per_atom": 34, "magnetic_order": "none"}, "notes_on_the_results": {"notes": ["The longitudinal e is largest in size along (x, y, z) = (0.58, 0.58, 0.58), at −0.03 C/m². Of that, +0.68 comes from the electrons with the atoms held, and −0.71 from the atoms' shifts.", "A plate's most nearly longitudinal thickness vibration has a coupling k² of under 0.1%, however the plate is cut. A shear thickness vibration's k² is under 0.1% in any cut.", "In a film that its substrate holds in the plane, the transverse coefficient e₃₁,f, which is the charge on its faces for a stretch in the plane, is up to 0.04 C/m² in size, with the film's normal along c. The harvesting figure e₃₁,f²/ε is under 0.1 GPa.", "In size, the largest longitudinal d is 0.8 pC/N, along (x, y, z) = (0.58, 0.58, 0.58). The largest voltage coefficient g of a plate with electrodes on its faces, which is d over the free crystal's permittivity, both along its normal, is 7.3 mV m/N, along (x, y, z) = (0.57, 0.57, 0.59). The largest shear coefficient of any cut is 1.8 pC/N in size, with the field along c, and the shear in the plane normal to the field. The crystal isn't polar, so an equal pressure on all sides gives no polarisation.", "No total e here reaches 0.1 C/m², and two programs' values can differ by 0.02 C/m², so e and the figures that follow from it are rough.", "Spin–orbit coupling may invert the bands, and these values, which leave it out, could then be far off."]}, "run_times": {"this_property": ["r²SCAN+rVV10 finite-difference Γ-point phonons with their ground state (8 atoms, 144 k-points): 58 s on 16 vCPUs (AMD EPYC).", "r²SCAN DFPT permittivity and Born charges with their ground state (8 atoms, 144 k-points, further k-points of its own for the field's response): 52 s on 16 vCPUs (AMD EPYC).", "r²SCAN+rVV10 single point with Berry-phase polarisation (8 atoms, 8×8×8 k-mesh): 28 s on 4 vCPUs (AMD EPYC).", "r²SCAN+rVV10 single point with Berry-phase polarisation, 4 runs (8 atoms, 8×8×8 k-mesh): 19 to 24 s each on 16 vCPUs (AMD EPYC), summing to 84 s.", "Together these used 54 vCPU-minutes."]}}